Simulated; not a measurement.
{"formula": "Zr5HgIn4", "space_group": "P4/mmm", "property": "relaxed structure and formation energy", "method": {"name": "r²SCAN", "program": "our DFT code", "known_error": "On alloys and other crystals with few anions or none in our tests, it missed measured formation enthalpies by 0.05 eV per atom and volumes by 1.5% on average."}, "notes": ["A learned potential took the relaxation's first steps, and DFT finished it. No distortion of lower symmetry was looked for, except any that an order of spins or orbitals brings, so the crystal may be unstable against one.", "The values with spin–orbit coupling rest on a further run, with no atom moved. All the others leave it out. In our tests on six compounds, our DFT code and VASP differed by 0.01 eV per atom on average in the coupling's effect on the formation energy.", "The hull is built from a list of measured and predicted phases of these elements, in the same method. Most of those were relaxed by a learned potential and then loosely by DFT, which in a few left the potential's cell as it was.", "In our tests the cohesive energies of 22 transition metals missed by 0.4 eV per atom on average, and a compound carries its elements' errors in proportion.", "The states at the Fermi level are averaged over about 0.1 eV.", "A label such as Zr1 counts that element's sites, in the structure's order.", "Our list of phases has no other structure of this formula, so none was compared."], "structure": {"cell": {"a": 3.142, "c": 22.053}, "sites": [["Zr", "1a", 0, 0, 0], ["Zr", "2g", 0, 0, 0.2022], ["Zr", "2g", 0, 0, 0.4023], ["Hg", "1d", 0.5, 0.5, 0.5], ["In", "2h", 0.5, 0.5, 0.101], ["In", "2h", 0.5, 0.5, 0.3024]], "relaxed_in": "r²SCAN", "before_relaxation": {"source": "a calculated one from the Alexandria database", "space_group": "P4/mmm", "cell": {"a": 3.162, "c": 22.009}, "sites": [["Zr", "1a", 0, 0, 0], ["Zr", "2g", 0, 0, 0.2021], ["Zr", "2g", 0, 0, 0.4022], ["Hg", "1d", 0.5, 0.5, 0.5], ["In", "2h", 0.5, 0.5, 0.1009], ["In", "2h", 0.5, 0.5, 0.3024]]}}, "values": {"formation_energy_eV_per_atom": -0.4, "energy_above_hull_meV_per_atom": 0, "cohesive_energy_eV_per_atom": 4.25, "band_gap_eV": 0.0, "states_at_fermi_level_per_eV_per_atom": 0.6, "unenhanced_sommerfeld_coefficient_mJ_per_K2_per_mol_of_atoms": 1.42, "density_g_per_cm3": 8.51, "volume_Å3_per_atom": 21.76, "magnetic_order": "none", "formation_energy_with_spin_orbit_eV_per_atom": -0.418, "band_gap_with_spin_orbit_eV": 0.0, "states_at_fermi_level_with_spin_orbit_per_eV_per_atom": 0.6, "dimensions_of_bonding": 3, "is_polar": false, "nearest_neighbours_Å": {"Zr–Hg": 3.09, "Zr–In": 3.13, "In–In": 3.14, "Zr–Zr": 3.14}, "neighbours": {"Zr1": "4 Zr at 3.14 Å and 8 In at 3.15 Å [cuboctahedron]", "Zr2": "8 In (4 at 3.13 and 4 at 3.15 Å) and 4 Zr at 3.14 Å [cuboctahedron]", "Zr3": "4 Hg at 3.09 Å, 4 In at 3.13 Å and 4 Zr at 3.14 Å [cuboctahedron]", "Hg": "8 Zr at 3.09 Å and 4 Hg at 3.14 Å [cuboctahedron]", "In1": "4 In at 3.14 Å and 8 Zr at 3.15 Å [cuboctahedron]", "In2": "8 Zr at 3.13 Å and 4 In at 3.14 Å [cuboctahedron]"}, "lowest_mixture_of_other_formulas": [{"formula": "Zr3HgIn2", "space_group": "P4/mmm", "share_of_atoms": 0.6, "formation_energy_eV_per_atom": -0.376, "structure_is_from": "Alexandria"}, {"formula": "ZrIn", "space_group": "P4/mmm", "share_of_atoms": 0.4, "formation_energy_eV_per_atom": -0.434, "structure_is_from": "the Materials Project"}], "energy_above_that_mixture_meV_per_atom": -1}, "notes_on_the_results": {"notes": ["The formation energy is relative to ω-Zr (lower in r²SCAN than its usual form), solid Hg and tetragonal In.", "The relaxed crystal is itself among the listed phases, one from Alexandria.", "No lower state came from starting with parallel or opposed spins."]}, "run_times": {"relaxation_and_ground_state": ["The learned potential PET-MAD, first guess at the structure, which DFT may not use (10 atoms): 14 s on 4 vCPUs (AMD EPYC).", "Our DFT code, r²SCAN single point, 12 runs: from 10 s (10 atoms, 144 k-points, light settings) to 4.3 min (10 atoms, 144 k-points, spin-polarised, light settings) on 4 vCPUs, summing to 15 min.", "Our DFT code, r²SCAN single point (20 atoms, 81 k-points, spin-polarised, light settings): 17 s on 16 vCPUs (AMD EPYC).", "Our DFT code, r²SCAN relaxation, 2 runs (10 atoms, 196 k-points, spin-polarised, 5 steps): 45 to 87 s each on 16 vCPUs.", "Our DFT code, r²SCAN single point with band energies (10 atoms, 196 k-points, bands at 120 k-points): 8 s on 16 vCPUs (AMD EPYC).", "Our DFT code, r²SCAN single point with density of states (10 atoms, 98 k-points, 784-point k-mesh for the density of states): 20 s on 4 vCPUs (AMD EPYC).", "Our DFT code, r²SCAN+SOC single point with density of states (10 atoms, 98 k-points, 784-point k-mesh for the density of states): 57 s on 16 vCPUs (AMD EPYC).", "Together these used 2.0 vCPU-hours."]}}